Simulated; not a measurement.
{"property": "local vibrational modes of a defect", "host": "bulk 2H-MoS₂", "formula": "MoS2", "defect": "N on a site of S paired with Ta on a site of Mo", "symbol": "N_S–Ta_Mo", "charge": "-1", "space_group_of_the_host": "P6_3/mmc", "series": ["Local modes of N on a site of S paired with another defect, in bulk 2H-MoS₂", "Local modes of N_S–Ta_Mo in bulk 2H-MoS₂, by charge", "Local modes of N_S–Ta_Mo(-1) across hosts"], "method": "Every value is calculated by DFT, and not measured, in the plane-wave PAW program VASP 6.6.1, and is in the meta-GGA r²SCAN unless it's under another method's name. The cell has 72 sites, on the measured lattice (Physical Review B 65, 0921051, 2002), with one mean-value k-point, a cutoff of 500 eV and the PAW files Mo_sv_GW, N_GW_new, S_GW and Ta_sv_GW. Its charge has a uniform background, and its forces no correction for that. Each run began with a rough one in PBEsol, from neutral atoms, whose mismatch in charge can set off a BRMIX warning there. The form and spin that it starts from were the lowest at this charge in HSE06, in a search of many sites, shapes and spins in our DFT code, on an earlier build, in which this charge is stable for some Fermi levels. That leaves out states whose carrier spreads into the host's bands. Such a search misses a lower form in about 4% of cases. r²SCAN relaxed that start, and moved the light atom (N#1) by ±0.02 Å along three axes. The other force constants began as the perfect supercell's in r²SCAN, with guessed springs for new bonds. Those that a local mode needs were then calculated, by further moves along it, until at least 95% of it lay along calculated moves. That analysis is by our own code. To compare methods, the screened hybrid HSE06 and the GGAs PBEsol and RPBE were each set to relax the defect in that cell, and to move it there along the highest of those modes, up to three (only the highest of a degenerate set), allowing for a small change in their shape. All keep that one lattice. Each method's own would change its values. There is no dispersion term, spin–orbit coupling, temperature or zero-point expansion of the lattice.", "lab_check": "For modes of heavier atoms, r²SCAN passed a check against 45 measured lines in semiconductors, with none in an oxide. It found no mode for one. Its harmonic values of the rest were 2.0% off on average and 9% at worst, and its changes between defects in one host were 8% off, with the right sign in 269 of the 270 that were over 3%. HSE06 was about 2% off, and PBEsol and RPBE 3 to 4% too low. Over both H and heavier atoms, 45 isotope shifts were 4.6% off. Most of the measured lines were read in abstracts, reviews and tables, and no mode in a gap of the host's bands was among them.", "known_error": "In 95 defects in oxides, nitrides and other crystals with wide gaps, a cell of about twice this size changed local modes by 0.5% on average and 2.6% at most, but for one that relaxed otherwise. A 2×2×2 k-mesh changed those of about 120 defects by 0.2% on average and 3% at most. Harder PAW files at 950 eV changed 115 defects' modes by 0.5% on average and 7% at most. Moving every atom changed three defects' by at most 0.2%. A mode near a band's edge can count as local in one cell and not in another, and one can be missed if it's weakly localised, above all in a gap, or if it lies mostly on a displaced neighbour. Under 1,000 cm⁻¹ HSE06's values, which come from its forces, are now and then rough. ", "definitions": "A local mode here lies outside the perfect crystal's phonon bands (over 1% above their top, or in a gap and 2.5% clear of them), and has at least 30% of its kinetic energy on the light atoms and their neighbours. The defect's other atoms may have modes of their own, which are given apart, and only where they were calculated and lie over 2% above the bands. The point group is that of the atoms within about 3 Å of the defect, to 0.05 Å. Modes that it makes degenerate are given as one, at their mean, since the cell's shape and its k-points can split them, and can lower the point group too. Wavenumbers are harmonic unless they're called anharmonic, and are for each element's commonest isotope. Whether a mode shows in infrared absorption or Raman scattering isn't calculated. A light atom's force constants and own wavenumbers are with every other atom held, along its three principal axes, and aren't lines of a spectrum. Its quartiles are those of the wavenumbers among which its kinetic energy along that axis is shared once all atoms move. Inside the host's bands these are rough, since they rest mostly on the perfect crystal's force constants, and are no sharp lines. A small v is a vacancy.", "structure_in_r²SCAN": {"shape": "One N lies 0.56 Å from a 3-fold site of S, with 2 Mo at 2.01 Å and 1 Ta at 2.02 Å. One Ta lies on a 6-fold site of Mo, with 1 N at 2.02 Å, 5 S at 2.45 to 2.48 Å and 2 Mo at 3.04 Å. Those two atoms are 2.02 Å apart.", "point_group": "Cs", "atoms_Å": {"N#1": "0.000 0.000 0.000", "Mo#2": "1.504 0.866 1.005", "Mo#3": "0.000 -1.740 1.009", "Ta#4": "-1.533 0.884 0.982"}, "largest_force_left_eV/Å": 0.009}, "electrons_in_r²SCAN": {"net_spin_μB": 1, "moments_in_the_atoms'_spheres_μB": {"N#1": 0.17}, "least_gap_within_one_spin_at_the_k_point_eV": 0.69, "energies_of_other_net_spins_above_it_unrelaxed_eV": {"3 μB": 1.57}}, "top_of_the_host's_phonon_bands_in_r²SCAN": "476 cm⁻¹, from the force constants of a perfect cell of 120 sites. Those lack the long-range field of the longest longitudinal optical waves, which may lie higher, or in a gap. Without that field a gap among the optical bands can also close, and a mode in it then isn't listed.", "local_modes": [{"r²SCAN_wavenumber_cm⁻¹": 606, "degeneracy": 1, "lies": "27% above the host's phonon bands", "motion": "It mainly stretches Ta#4–N#1.", "shares_of_its_kinetic_energy": {"N#1": 0.91, "Ta#4": 0.03}, "moves_for_a_longest_of_1": {"N#1": "0.51 -0.28 -0.81"}, "changes_of_bonds_with_those_moves": {"N#1–Mo#2": 0.18, "N#1–Mo#3": 0.2, "N#1–Ta#4": 0.95}, "direction_of_N#1's_move": "35° from the c axis", "isotopes_in_r²SCAN": [{"change": "¹⁵N in place of ¹⁴N at N#1", "wavenumber_cm⁻¹": 588, "shift_cm⁻¹": -18.6}], "by_method_cm⁻¹": {"r²SCAN": 606, "HSE06": 614, "PBEsol": 593, "RPBE": 586}, "methods'_range_as_%_of_their_mean": 4.6}, {"r²SCAN_wavenumber_cm⁻¹": 591, "degeneracy": 1, "lies": "24% above the host's phonon bands", "shares_of_its_kinetic_energy": {"N#1": 0.91, "Mo#2": 0.03, "Mo#3": 0.03}, "moves_for_a_longest_of_1": {"N#1": "-0.74 0.38 -0.55", "Mo#2": "0.06 -0.01 0.04", "Mo#3": "0.04 -0.04 0.04"}, "changes_of_bonds_with_those_moves": {"N#1–Mo#2": 0.73, "N#1–Mo#3": 0.66, "N#1–Ta#4": -0.47}, "direction_of_N#1's_move": "57° from the c axis", "isotopes_in_r²SCAN": [{"change": "¹⁵N in place of ¹⁴N at N#1", "wavenumber_cm⁻¹": 573, "shift_cm⁻¹": -18.1}], "by_method_cm⁻¹": {"r²SCAN": 591, "HSE06": 598, "PBEsol": 583, "RPBE": 574}, "methods'_range_as_%_of_their_mean": 4.1}, {"r²SCAN_wavenumber_cm⁻¹": 533, "degeneracy": 1, "lies": "12% above the host's phonon bands", "shares_of_its_kinetic_energy": {"N#1": 0.93, "Mo#3": 0.03, "Mo#2": 0.02}, "moves_for_a_longest_of_1": {"N#1": "0.46 0.89 -0.02", "Mo#2": "-0.04 -0.05 -0.01", "Mo#3": "-0.02 -0.06 0.01"}, "changes_of_bonds_with_those_moves": {"N#1–Mo#2": -0.77, "N#1–Mo#3": 0.83}, "direction_of_N#1's_move": "89° from the c axis", "isotopes_in_r²SCAN": [{"change": "¹⁵N in place of ¹⁴N at N#1", "wavenumber_cm⁻¹": 516, "shift_cm⁻¹": -16.6}], "by_method_cm⁻¹": {"r²SCAN": 533, "HSE06": 527, "PBEsol": 534, "RPBE": 520}, "methods'_range_as_%_of_their_mean": 2.6}], "light_atoms_in_r²SCAN": [{"atom": "N#1", "neighbours_Å": {"Mo#2": 2.006, "Mo#3": 2.011, "Ta#4": 2.024}, "principal_axes": [{"axis": "0.73 -0.39 -0.56", "force_constant_eV/Å²": 17.7, "own_wavenumber_cm⁻¹": 587, "quartiles_cm⁻¹": [610, 610, 610]}, {"axis": "0.50 -0.24 0.83", "force_constant_eV/Å²": 16.5, "own_wavenumber_cm⁻¹": 567, "quartiles_cm⁻¹": [590, 590, 590]}, {"axis": "-0.46 -0.89 0.02", "force_constant_eV/Å²": 13.8, "own_wavenumber_cm⁻¹": 517, "quartiles_cm⁻¹": [530, 530, 530]}]}], "bonds_by_method_Å": {"mean from N#1 to Mo#2 and Mo#3": {"r²SCAN": 2.008, "HSE06": 2.001, "PBEsol": 2.003, "RPBE": 2.019}}, "host_crystal": {"primitive_cell_Å": ["3.1690 0.0000 0.0000", "-1.5845 2.7444 0.0000", "0.0000 0.0000 12.3240"], "supercell_matrices": {"72 sites": [[2, 4, 0], [2, -2, 0], [-1, 0, -1]]}}, "run_times": ["r²SCAN relaxation, force constants and local modes, in VASP, in the small cell (72 atoms): 5,153 s on 16 vCPUs (AMD EPYC).", "HSE06 relaxation and displacements, in VASP, in the small cell (72 atoms): 12,237 s on 32 vCPUs (Intel Xeon).", "PBEsol relaxation and displacements, in VASP, in the small cell (72 atoms): 2,030 s on 16 vCPUs (AMD EPYC).", "RPBE relaxation and displacements, in VASP, in the small cell (72 atoms): 2,153 s on 16 vCPUs (AMD EPYC).", "r²SCAN single point at another spin, in VASP, in the small cell (72 atoms): 504 s on 16 vCPUs (AMD EPYC)."]}